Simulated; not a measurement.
{"series": "Pt(CH2CHCH2)2* → Pt(CH2CHCH2)* + CH2CHCH2*, on the clean faces of conductors", "what_changes": "the face", "about": "These values are gathered from the members' own records, and the series may have further members that aren't given here. A pair of members is compared in the methods that have both. The methods disagree on it if two put it in opposite orders, each by more than any stated margin, and it's otherwise too close to tell if one is within that margin. Signs are counted likewise. A percentage is null where the mean size is within the margin. Agreement between methods doesn't show that they're right.", "quantities": [{"quantity": "the reaction's energy, in eV", "methods_and_checks": ["Plane-wave PAW DFT. rev-vdW-DF2 made the structures and vibrations, from starts that learned potentials proposed, and r²SCAN+rVV10, optB88-vdW and RPBE are single points on those structures. optB88-vdW is close kin to rev-vdW-DF2, so their agreement shows little, and RPBE has no dispersion, so it binds large fragments too weakly. A star marks what is adsorbed. Each fragment is alone in its cell on a clean face, where a film that grows is crowded and rough. Energies are electronic, with no zero-point energy unless they say so. Against 9 binding energies of H, O and small molecules on Ru, Rh and Ir, derived from measurements, the mean absolute error was 0.33 eV (29% of the mean size) in rev-vdW-DF2, 0.49 (43%) in r²SCAN+rVV10, 0.33 (29%) in optB88-vdW and 0.29 (25%) in RPBE. In rev-vdW-DF2, all of them were too strong. RPBE's error is mostly that of NH₃ and two alkanes, which it binds too weakly or not at all. In rev-vdW-DF2, 7 differences between them of over 0.2 eV (0.61 on average) were 25% off, and 100% had the right sign. So rev-vdW-DF2 missed our pass mark (0.2 eV and 25%, with differences under 50% off and 85% right in sign). Trends between faces are barely tested. No measured case had a halogen, a precursor or a large ligand, or was on Mo or a compound. In all 26 whole reactions that were checked against tabulated enthalpies (of metal halides, carbonyls and RuO₄), all four methods put the way from the gaseous precursor to the film too far uphill, by a mean 1.6 to 1.9 eV a molecule (47% to 57% of the mean size). Their spread doesn't show this error, and how it's shared among the steps is unknown."], "members": [{"member": "Pt(111)", "rev-vdW-DF2": -0.24, "r²SCAN+rVV10": -0.3, "optB88-vdW": -0.21, "RPBE": -0.28}, {"member": "PtSi(011)", "rev-vdW-DF2": -0.12, "r²SCAN+rVV10": -0.24, "optB88-vdW": 0.02, "RPBE": 0.0}], "agreement": {"margin": 0.05, "all methods but RPBE": {"on_each_member's_sign": {"agree": 1, "disagree": 0, "too_close_to_tell": 1}, "on_each_pair's_order": {"agree": 1, "disagree": 0}}, "all methods": {"on_each_member's_sign": {"agree": 1, "disagree": 0, "too_close_to_tell": 1}, "on_each_pair's_order": {"agree": 1, "disagree": 0}}, "r²SCAN+rVV10 against rev-vdW-DF2": {"on_each_member's_sign": {"agree": 2, "disagree": 0}, "on_each_pair's_order": {"agree": 1, "disagree": 0}, "mean_difference": -0.09, "mean_absolute_difference_as_percent_of_the_mean_size": 50.0, "mean_absolute_difference_in_changes_between_members_as_percent_of_their_mean_size": 50.0}, "optB88-vdW against rev-vdW-DF2": {"on_each_member's_sign": {"agree": 1, "disagree": 0, "too_close_to_tell": 1}, "on_each_pair's_order": {"agree": 1, "disagree": 0}, "mean_difference": 0.085, "mean_absolute_difference_as_percent_of_the_mean_size": 47.2, "mean_absolute_difference_in_changes_between_members_as_percent_of_their_mean_size": 91.7}, "RPBE against rev-vdW-DF2": {"on_each_member's_sign": {"agree": 1, "disagree": 0, "too_close_to_tell": 1}, "on_each_pair's_order": {"agree": 1, "disagree": 0}, "mean_difference": 0.04, "mean_absolute_difference_as_percent_of_the_mean_size": 44.4, "mean_absolute_difference_in_changes_between_members_as_percent_of_their_mean_size": 133.3}}}, {"quantity": "the barrier, as the rise from the reactants to the highest of them, the top and the products, in eV", "methods_and_checks": ["Plane-wave PAW DFT. rev-vdW-DF2 made the structures and vibrations, from starts that learned potentials proposed, and r²SCAN+rVV10, optB88-vdW and RPBE are single points on those structures. optB88-vdW is close kin to rev-vdW-DF2, so their agreement shows little, and RPBE has no dispersion, so it binds large fragments too weakly. A star marks what is adsorbed. Each fragment is alone in its cell on a clean face, where a film that grows is crowded and rough. Energies are electronic, with no zero-point energy unless they say so. Against 15 barriers of small molecules on Ru, Rh, Ir and NiAl, derived from measurements (three are those of functionals that match molecular beams, one of them RPBE), the mean absolute error was 0.41 eV (46% of the mean size) in rev-vdW-DF2, 0.50 (55%) in r²SCAN+rVV10, 0.35 (39%) in optB88-vdW and 0.16 (18%) in RPBE. On average rev-vdW-DF2 put the 7 from the gas 0.56 eV (77%) too low, the 5 splittings on the surface 0.29 eV (31%) too low and the 3 recombinations 0.28 eV (22%) too high. In rev-vdW-DF2, 29 differences between them of over 0.2 eV (0.87 on average) were 58% off, and 86% had the right sign. So rev-vdW-DF2 missed our pass mark (0.2 eV and 25%, with differences under 50% off and 85% right in sign). RPBE met it. Trends between faces are barely tested. No measured case had a halogen, a precursor or a large ligand, or was on Mo or a silicide. In all 26 whole reactions that were checked against tabulated enthalpies (of metal halides, carbonyls and RuO₄), all four methods put the way from the gaseous precursor to the film too far uphill, by a mean 1.6 to 1.9 eV a molecule (47% to 57% of the mean size). Their spread doesn't show this error, and how it's shared among the steps is unknown."], "members": [{"member": "Pt(111)", "rev-vdW-DF2": 0.52, "r²SCAN+rVV10": 0.54, "optB88-vdW": 0.53, "RPBE": 0.51}, {"member": "PtSi(011)", "rev-vdW-DF2": 0.56, "r²SCAN+rVV10": 0.57, "optB88-vdW": 0.51, "RPBE": 0.4}], "agreement": {"margin": 0.05, "all methods but RPBE": {"on_each_member's_sign": {"agree": 2, "disagree": 0}, "on_each_pair's_order": {"agree": 0, "disagree": 0, "too_close_to_tell": 1}}, "all methods": {"on_each_member's_sign": {"agree": 2, "disagree": 0}, "on_each_pair's_order": {"agree": 0, "disagree": 0, "too_close_to_tell": 1}}, "r²SCAN+rVV10 against rev-vdW-DF2": {"on_each_member's_sign": {"agree": 2, "disagree": 0}, "on_each_pair's_order": {"agree": 0, "disagree": 0, "too_close_to_tell": 1}, "mean_difference": 0.015, "mean_absolute_difference_as_percent_of_the_mean_size": 2.8, "mean_absolute_difference_in_changes_between_members_as_percent_of_their_mean_size": null}, "optB88-vdW against rev-vdW-DF2": {"on_each_member's_sign": {"agree": 2, "disagree": 0}, "on_each_pair's_order": {"agree": 0, "disagree": 0, "too_close_to_tell": 1}, "mean_difference": -0.02, "mean_absolute_difference_as_percent_of_the_mean_size": 5.6, "mean_absolute_difference_in_changes_between_members_as_percent_of_their_mean_size": null}, "RPBE against rev-vdW-DF2": {"on_each_member's_sign": {"agree": 2, "disagree": 0}, "on_each_pair's_order": {"agree": 0, "disagree": 0, "too_close_to_tell": 1}, "mean_difference": -0.085, "mean_absolute_difference_as_percent_of_the_mean_size": 15.7, "mean_absolute_difference_in_changes_between_members_as_percent_of_their_mean_size": null}}}]}